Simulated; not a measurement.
{"formula": "LiPaI4", "space_group": "C2/m", "property": "magnetic ground state among collinear orders", "method": {"name": "r²SCAN+rVV10", "program": "dft", "known_error": "On compounds of Ce, Yb and the actinides in our tests, it told rightly whether a magnet has a net moment or is an antiferromagnet in 29 of 41, and gave moments to 30 of 43 that have no magnetic order. Its competing phases and elements may have used any of our builds. Put on one zero, their energies agreed within 0.13 meV per atom in nine of ten, but about one magnetic run in fifty ended in another state."}, "notes": ["The moments are spins alone, and a site's is that within a sphere whose radius is about 0.4 of its atom's shortest bond.", "The values with spin–orbit coupling rest on a further run, with no atom moved and the spins started along c. All the others leave it out.", "Few compounds of Pa have been made, so a missing competing phase is likelier than usual.", "A partly filled 5f shell has several states in r²SCAN, and a calculation can end in one that is up to 0.1 eV per atom above the lowest, with another gap and another ranking of the magnetic orders.", "The moments on protactinium are the spins alone, without the orbital moment, which opposes the spin and is usually as large or larger. The real moments on protactinium, and their order, may be quite different, or they may vanish.", "r²SCAN puts the filled 5f levels of protactinium too high and the empty ones too low, so the real gap may be much wider than r²SCAN's, as it was by 1.5 to 2 eV in our tests of three dioxides.", "With spin–orbit coupling a gap in r²SCAN+rVV10 is usually too narrow, so it needn't be nearer the real one than the gap without."], "caution": "Some of these results are doubtful; see the notes after them.", "values": {"magnetic_order": "ferromagnetic", "kind_of_order_is_decided_in_this_method": false, "net_moment_μB_per_formula_unit": 2.0, "magnetisation_T": 0.1, "site_moments_μB": {"Pa": 1.57}, "with_spin_orbit": {"sizes_of_spin_moments_μB": {"Pa": 1.49}, "net_spin_moment_μB_per_formula_unit": 1.94}, "without_it_on_the_same_k_points": {"sizes_of_spin_moments_μB": {"Pa": 1.57}, "net_spin_moment_μB_per_formula_unit": 2.0}}, "structure": {"cell": {"a": 16.333, "b": 4.14, "c": 7.6, "beta": 119.4}, "sites": [["Li", "2a", 0, 0, 0], ["Pa", "2d", 0, 0.5, 0.5], ["I", "4i", 0.1345, 0, 0.464], ["I", "4i", 0.3796, 0, 0.0362]], "relaxed_in": "r²SCAN+rVV10", "starting_structure": "a calculated one from the Alexandria database"}, "ground_state": {"method": "r²SCAN+rVV10", "program": "dft", "energy_above_hull_meV_per_atom": 38}, "notes_on_the_results": {"notes": ["By their coarse meshes of k-points, the list's energies can be several meV off.", "The crystal's relaxation moved far from the starting structure.", "The magnetic order is undecided, since the lowest states are too close to rank with confidence. One of them has opposed spins and no net moment, and the values are for another.", "This is the lowest state found from 12 collinear starts. The list's distances and energies, per Pa, are from rougher runs with fewer k-points, on the structure relaxed from parallel spins. With the full k-points, and relaxed only where that promised a gain, the best other state lies 0.5 meV per Pa higher. The gap depends on the order: in r²SCAN+rVV10 and on the same k-points, another state, with opposed spins and no net moment, has a gap that is 0.14 eV wider. The list leaves out further states, from +152 up."]}}